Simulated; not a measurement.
{"formula": "InGa7Sb8", "space_group": "F-43m", "property": "infrared spectrum", "method": {"name": "r²SCAN+rVV10, from the harmonic vibrations at Γ and the Born charges, with the response to a field in r²SCAN", "program": "dft", "known_error": "In our tests of r²SCAN on 200 measured infrared and Raman lines of 41 crystals, half of the frequencies were within 1.6% and nine in ten within 7%, soft ones worst, but no intensity was compared with a measurement."}, "notes": ["By symmetry, the optical modes are 3A1 + 3E, seen in Raman spectra alone; 8T2, seen in both Raman and infrared spectra; and 4T1, seen in neither.", "Only a few kinds of bond are examined in naming a mode's motion, so it may also stretch others.", "The lines are at their harmonic, transverse frequencies. Stability away from Γ wasn't calculated. Intensities are areas, averaged over directions and for a mole of the formula as it's written. A relative one has the largest as 100, and is null where symmetry forbids the line. Only the main shares of the kinetic energy are given.", "The remaining notes are on the crystal's structure and ground state.", "With spin–orbit coupling a gap in r²SCAN+rVV10 is usually too narrow, so it needn't be nearer the real one than the gap without."], "caution": "Some of these results are doubtful; see the notes after them.", "values": {"infrared_active_lines": 8, "strongest_line_cm-1": null}, "structure": {"cell": {"a": 12.317}, "sites": [["In", "4a", 0, 0, 0], ["Ga", "4b", 0.5, 0.5, 0.5], ["Ga", "24g", 0.0002, 0.25, 0.25], ["Sb", "16e", 0.375, 0.375, 0.375], ["Sb", "16e", 0.8707, 0.8707, 0.8707]], "relaxed_in": "r²SCAN+rVV10", "starting_structure": "an ordered model of a disordered alloy, made by putting other elements into a structure from the Materials Project or the Crystallography Open Database and relaxing it with the learned potential PET-OMat"}, "ground_state": {"method": "r²SCAN+rVV10", "program": "dft", "energy_above_hull_meV_per_atom": 10, "magnetic_order": "none"}, "notes_on_the_results": {"notes": ["In r²SCAN+rVV10 the least direct gap is only 0.26 eV, under our limit of 0.3 eV, below which the response to a field may not be converged. So the spectrum's numbers are only as calculated, and none but the number of lines counts as a value.", "The Born charges, as means over directions and each element's atoms, are 1.91 for In, 1.78 for Ga and −1.79 for Sb. A flat surface's strongest phonon polariton, at which the permittivity is −1, lies at 229 cm⁻¹.", "The highest longitudinal wave lies at 229 cm⁻¹.", "Spin–orbit coupling closes the gap in r²SCAN+rVV10, so these values, which leave it out, may be far off.", "The remaining notes are on the crystal's structure and ground state.", "In r²SCAN+rVV10, a gap as narrow as this crystal's is often half the real one, or less."]}, "run_times": {"this_property": ["r²SCAN+rVV10 finite-difference Γ-point phonons with their ground state (16 atoms, 5×5×5 k-mesh): 2.7 min on 16 vCPUs (AMD EPYC).", "r²SCAN DFPT permittivity and Born charges with their ground state (16 atoms, 5×5×5 k-mesh, 7×7×7 k-mesh for the density and further k-points of its own for the field's response): 2.4 min on 16 vCPUs (AMD EPYC).", "Together these used 82 vCPU-minutes."]}}